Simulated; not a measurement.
{"formula": "C6H10CdCl4N2", "space_group": "P2_1/c", "property": "phonon spectrum", "method": {"name": "harmonic phonons by finite displacements in r²SCAN+rVV10", "program": "The DFT code for the forces and phonopy 4.13 for the interpolation, with our own scripts for the force constants and sums", "known_error": "In our tests of r²SCAN on insulators without moments, the highest optical frequency at Γ, without any longitudinal shift, was typically 1.3% from the measured one (91 crystals) and the entropy at 298 K 1.2% (62), with nine in ten within about 6 and 4%, but one soft polar mode was 30% too low."}, "notes": ["The force constants are from frozen waves at 8 distinct wavevectors, on a superlattice that is at least 14 Å across.", "The LO–TO splitting is from Born charges and ε∞ found by perturbation theory with r²SCAN.", "The sums over the modes are given whether or not the crystal survives to each temperature, and leave out anharmonicity and thermal expansion.", "An instability between the calculated wavevectors could be missed, as could a weak one to a uniform strain.", "The Debye temperature is that of a Debye spectrum with the same mean frequency, and can lie far from the usual one, which rests on the sound waves.", "The dispersion's lines are in the reciprocal axes of the conventional cell, and run from Γ up to the wave that doubles the primitive cell. A point with * is interpolated, which is least sure for the lowest branches, and can make a real mode imaginary. At ζ = 0 the longitudinal modes have their shift for that direction. Only the lowest and the highest modes are listed, and … stands for the rest.", "Wavevectors q are in the reciprocal axes of the conventional cell.", "The remaining notes are on the crystal's structure and ground state.", "The gap in r²SCAN+rVV10 is typically 20 to 30% too narrow, by our tests."], "structure": {"cell": {"a": 10.398, "b": 7.354, "c": 7.246, "beta": 94.05}, "sites": [["N", "4e", 0.2376, 0.0348, 0.5696], ["H", "4e", 0.177, 0.552, 0.9916], ["H", "4e", 0.2102, 0.1682, 0.5386], ["H", "4e", 0.2235, 0.0182, 0.7095], ["H", "4e", 0.3356, 0.6892, 0.8257], ["H", "4e", 0.4327, 0.2156, 0.7382], ["Cd", "2a", 0, 0, 0], ["C", "4e", 0.3731, 0.0134, 0.5354], ["C", "4e", 0.4081, 0.6079, 0.9016], ["C", "4e", 0.4629, 0.1216, 0.6346], ["Cl", "4e", 0.0356, 0.6979, 0.8066], ["Cl", "4e", 0.2436, 0.0457, 1.0045]], "relaxed_in": "r²SCAN+rVV10", "starting_structure": "a measured one from the Crystallography Open Database"}, "values": {"has_imaginary_modes": false, "highest_frequency_cm-1": 3203, "optical_frequencies_at_gamma_cm-1": [53, 55, 63, 64, 66, 68, 69, 70, 75, 86, 89, 91, 102, 106, 106, 114, 118, 118, 121, 124, 140, 140, 144, 146, 147, 154, 156, 160, 164, 172, 180, 185, 192, 216, 216, 218, 221, 231, 238, 246, 265, 344, 345, 349, 353, 358, 364, 366, 368, 422, 426, 426, 430, 472, 478, 499, 500, 650, 651, 713, 713, 743, 746, 811, 815, 815, 828, 848, 851, 945, 947, 963, 968, 1040, 1042, 1072, 1075, 1100, 1100, 1138, 1138, 1139, 1139, 1144, 1144, 1193, 1196, 1213, 1214, 1229, 1234, 1351, 1352, 1385, 1385, 1472, 1474, 1508, 1512, 1513, 1520, 1543, 1547, 1582, 1585, 1590, 1595, 1606, 1615, 1627, 1639, 1642, 1644, 1670, 1673, 3045, 3046, 3063, 3075, 3085, 3089, 3090, 3094, 3155, 3159, 3162, 3163, 3189, 3189, 3190, 3190, 3203, 3203, 3203, 3203], "frequencies_at_zone_boundary_cm-1": {"q = (1/2, 0, 0)": [26, 26, 51, 52, 54, 56, 57, 60, 70, 73, 76, 76, 84, 88, 91, 98, 99, 100, 110, 112, 118, 130, 131, 141, 143, 145, 146, 151, 158, 158, 166, 167, 170, 177, 183, 188, 214, 220, 220, 228, 234, 237, 254, 264, 344, 345, 349, 351, 358, 364, 366, 368, 422, 426, 426, 430, 472, 478, 499, 500, 650, 651, 713, 713, 743, 746, 811, 815, 815, 828, 848, 851, 945, 947, 963, 968, 1040, 1042, 1072, 1076, 1100, 1101, 1137, 1138, 1139, 1139, 1144, 1144, 1193, 1196, 1213, 1214, 1229, 1234, 1351, 1351, 1385, 1385, 1472, 1474, 1509, 1511, 1518, 1523, 1543, 1546, 1583, 1584, 1592, 1593, 1605, 1615, 1629, 1641, 1642, 1644, 1670, 1673, 3045, 3045, 3063, 3074, 3089, 3089, 3091, 3093, 3154, 3161, 3162, 3174, 3189, 3189, 3190, 3191, 3203, 3203, 3203, 3203], "q = (1/2, 0, 1/2)": [32, 32, 47, 47, 55, 55, 62, 62, 68, 68, 89, 89, 95, 95, 101, 101, 105, 105, 108, 108, 109, 109, 127, 127, 138, 138, 150, 150, 158, 158, 172, 172, 179, 179, 196, 196, 203, 203, 227, 227, 246, 246, 258, 258, 347, 347, 353, 353, 361, 361, 369, 369, 424, 424, 430, 430, 473, 473, 502, 502, 651, 651, 714, 714, 744, 744, 814, 814, 821, 821, 849, 849, 947, 947, 965, 965, 1041, 1041, 1074, 1074, 1101, 1101, 1137, 1137, 1140, 1140, 1145, 1145, 1194, 1194, 1213, 1213, 1231, 1231, 1352, 1352, 1386, 1386, 1474, 1474, 1512, 1512, 1514, 1514, 1543, 1543, 1586, 1586, 1586, 1586, 1610, 1610, 1635, 1635, 1643, 1643, 1671, 1671, 3058, 3058, 3063, 3063, 3089, 3089, 3098, 3098, 3156, 3156, 3168, 3168, 3189, 3189, 3190, 3190, 3203, 3203, 3203, 3203], "q = (0, 1/2, 1/2)": [34, 34, 52, 52, 54, 54, 63, 63, 72, 72, 78, 78, 82, 82, 93, 93, 101, 101, 112, 112, 116, 116, 122, 122, 136, 136, 154, 154, 154, 154, 169, 169, 182, 182, 192, 192, 223, 223, 235, 235, 239, 239, 252, 252, 349, 349, 355, 355, 365, 365, 369, 369, 423, 423, 431, 431, 474, 474, 505, 505, 651, 651, 714, 714, 743, 743, 814, 814, 819, 819, 850, 850, 947, 947, 965, 965, 1041, 1041, 1075, 1075, 1101, 1101, 1139, 1139, 1140, 1140, 1145, 1145, 1195, 1195, 1214, 1214, 1232, 1232, 1352, 1352, 1385, 1385, 1474, 1474, 1508, 1508, 1515, 1515, 1543, 1543, 1583, 1583, 1585, 1585, 1611, 1611, 1633, 1633, 1643, 1643, 1671, 1671, 3056, 3056, 3061, 3061, 3093, 3093, 3102, 3102, 3159, 3159, 3167, 3167, 3189, 3189, 3191, 3191, 3203, 3203, 3203, 3203], "q = (1/2, 1/2, 0)": [36, 36, 43, 43, 56, 56, 65, 65, 74, 74, 76, 76, 94, 94, 97, 97, 102, 102, 108, 108, 110, 110, 135, 135, 139, 139, 151, 151, 153, 153, 176, 176, 179, 179, 192, 192, 198, 198, 229, 229, 246, 246, 260, 260, 345, 345, 351, 351, 366, 366, 368, 368, 423, 423, 430, 430, 473, 473, 502, 502, 651, 651, 714, 714, 744, 744, 812, 812, 822, 822, 849, 849, 946, 946, 965, 965, 1041, 1041, 1075, 1075, 1101, 1101, 1138, 1138, 1140, 1140, 1145, 1145, 1194, 1194, 1214, 1214, 1231, 1231, 1352, 1352, 1386, 1386, 1474, 1474, 1511, 1511, 1513, 1513, 1544, 1544, 1587, 1587, 1587, 1587, 1609, 1609, 1635, 1635, 1643, 1643, 1671, 1671, 3045, 3045, 3069, 3069, 3090, 3090, 3101, 3101, 3157, 3157, 3168, 3168, 3189, 3189, 3190, 3190, 3203, 3203, 3203, 3203], "q = (0, 0, 1/2)": [38, 38, 46, 46, 55, 55, 65, 65, 78, 78, 81, 81, 90, 90, 99, 99, 103, 103, 105, 105, 108, 108, 129, 129, 139, 139, 150, 150, 155, 155, 171, 171, 184, 184, 191, 191, 205, 205, 231, 231, 243, 243, 259, 259, 347, 347, 355, 355, 361, 361, 371, 371, 424, 424, 430, 430, 475, 475, 502, 502, 651, 651, 713, 713, 744, 744, 813, 813, 822, 822, 849, 849, 947, 947, 965, 965, 1041, 1041, 1074, 1074, 1100, 1100, 1138, 1138, 1140, 1140, 1145, 1145, 1194, 1194, 1213, 1213, 1231, 1231, 1352, 1352, 1386, 1386, 1474, 1474, 1510, 1510, 1515, 1515, 1544, 1544, 1585, 1585, 1588, 1588, 1611, 1611, 1633, 1633, 1643, 1643, 1671, 1671, 3056, 3056, 3066, 3066, 3091, 3091, 3096, 3096, 3158, 3158, 3167, 3167, 3189, 3189, 3190, 3190, 3203, 3203, 3203, 3203], "q = (0, 1/2, 0)": [39, 39, 42, 42, 58, 58, 64, 64, 74, 74, 83, 83, 90, 90, 92, 92, 100, 100, 108, 108, 113, 113, 130, 130, 139, 139, 151, 151, 157, 157, 166, 166, 186, 186, 192, 192, 202, 202, 233, 233, 239, 239, 262, 262, 346, 346, 354, 354, 365, 365, 369, 369, 423, 423, 430, 430, 474, 474, 503, 503, 651, 651, 714, 714, 744, 744, 812, 812, 823, 823, 849, 849, 947, 947, 965, 965, 1041, 1041, 1075, 1075, 1101, 1101, 1138, 1138, 1140, 1140, 1145, 1145, 1194, 1194, 1214, 1214, 1231, 1231, 1352, 1352, 1386, 1386, 1473, 1473, 1508, 1508, 1516, 1516, 1544, 1544, 1586, 1586, 1588, 1588, 1610, 1610, 1634, 1634, 1643, 1643, 1671, 1671, 3045, 3045, 3069, 3069, 3091, 3091, 3101, 3101, 3159, 3159, 3167, 3167, 3189, 3189, 3190, 3190, 3203, 3203, 3203, 3203], "q = (1/2, 1/2, 1/2)": [41, 41, 48, 48, 55, 55, 59, 59, 61, 61, 69, 69, 91, 91, 92, 92, 110, 110, 110, 110, 121, 121, 125, 125, 147, 147, 148, 148, 156, 156, 163, 163, 185, 185, 197, 197, 210, 210, 232, 232, 248, 248, 250, 250, 349, 349, 353, 353, 365, 365, 369, 369, 423, 423, 432, 432, 473, 473, 504, 504, 652, 652, 715, 715, 744, 744, 814, 814, 819, 819, 849, 849, 947, 947, 965, 965, 1041, 1041, 1075, 1075, 1101, 1101, 1139, 1139, 1140, 1140, 1145, 1145, 1195, 1195, 1214, 1214, 1231, 1231, 1352, 1352, 1385, 1385, 1474, 1474, 1511, 1511, 1512, 1512, 1543, 1543, 1584, 1584, 1584, 1584, 1610, 1610, 1635, 1635, 1643, 1643, 1671, 1671, 3056, 3056, 3060, 3060, 3091, 3091, 3103, 3103, 3157, 3157, 3168, 3168, 3189, 3189, 3190, 3190, 3203, 3203, 3203, 3203]}, "dispersion_cm-1": {"(ζ, 0, 0)": {"ζ = 0": [0, 0, 0, 53, 55, 63, 64, 66, 68, 69, 70, 75, 86, 89, 92, 102, 106, "…", 3190, 3190, 3203, 3203, 3203, 3203], "ζ = 1/4*": [16, 17, 34, 55, 57, 58, 59, 62, 68, 73, 74, 78, 82, 87, 94, "…", 3191, 3203, 3203, 3203, 3203], "ζ = 1/2": [26, 26, 51, 52, 54, 56, 57, 60, 70, 73, 76, 76, 84, 88, 91, "…", 3191, 3203, 3203, 3203, 3203]}, "(0, ζ, 0)": {"ζ = 0": [0, 0, 0, 53, 55, 63, 65, 66, 68, 69, 72, 75, 86, 89, 91, 102, 106, "…", 3190, 3203, 3203, 3203, 3203], "ζ = 1/4*": [23, 24, 38, 49, 55, 55, 64, 68, 70, 74, 74, 80, 84, 88, 90, "…", 3190, 3203, 3203, 3203, 3203], "ζ = 1/2": [39, 39, 42, 42, 58, 58, 64, 64, 74, 74, 83, 83, 90, 90, 92, 92, 100, 100, 108, 108, 113, 113, 130, 130, 139, 139, 151, 151, 157, 157, "…", 3167, 3167, 3189, 3189, 3190, 3190, 3203, 3203, 3203, 3203]}, "(0, 0, ζ)": {"ζ = 0": [0, 0, 0, 53, 56, 63, 64, 67, 68, 69, 70, 75, 86, 89, 91, 102, 106, "…", 3190, 3190, 3203, 3203, 3203, 3203], "ζ = 1/4*": [23, 24, 43, 51, 51, 58, 63, 63, 65, 76, 80, 80, 87, 89, 99, "…", 3189, 3189, 3190, 3190, 3203, 3203, 3203, 3203], "ζ = 1/2": [38, 38, 46, 46, 55, 55, 65, 65, 78, 78, 81, 81, 90, 90, 99, 99, 103, 103, 105, 105, 108, 108, 129, 129, 139, 139, 150, 150, 155, 155, "…", 3167, 3167, 3189, 3189, 3190, 3190, 3203, 3203, 3203, 3203]}}, "density_of_states": {"bin_width_cm-1": 200, "percent_of_modes": [26, 11, 6, 4, 7, 10, 6, 9, 6, 0, 0, 0, 0, 0, 0, 12, 3]}, "mean_frequency_cm-1": 1056, "mean_frequency_by_element_cm-1": {"N": 728, "H": 1697, "Cd": 103, "C": 864, "Cl": 146}, "debye_temperature_of_the_mean_frequency_K": 2026, "widest_gap_cm-1": 1372, "branch_groups": [{"branches": 44, "range_cm-1": [0, 265], "kinetic_energy_percent": {"Cl": 54, "C": 17, "Cd": 14}}, {"branches": 8, "range_cm-1": [344, 371], "kinetic_energy_percent": {"H": 62, "C": 19, "N": 17}}, {"branches": 4, "range_cm-1": [422, 432], "kinetic_energy_percent": {"C": 58, "H": 30, "N": 12}}, {"branches": 2, "range_cm-1": [471, 478], "kinetic_energy_percent": {"N": 54, "C": 34, "H": 12}}, {"branches": 2, "range_cm-1": [499, 505], "kinetic_energy_percent": {"C": 63, "H": 36}}, {"branches": 2, "range_cm-1": [650, 652], "kinetic_energy_percent": {"C": 89}}, {"branches": 2, "range_cm-1": [713, 715], "kinetic_energy_percent": {"C": 77, "H": 23}}, {"branches": 2, "range_cm-1": [743, 746], "kinetic_energy_percent": {"N": 48, "C": 35, "H": 17}}, {"branches": 4, "range_cm-1": [811, 828], "kinetic_energy_percent": {"H": 75, "C": 25}}, {"branches": 2, "range_cm-1": [848, 851], "kinetic_energy_percent": {"C": 74, "N": 16, "H": 11}}, {"branches": 2, "range_cm-1": [945, 947], "kinetic_energy_percent": {"H": 76, "C": 24}}, {"branches": 2, "range_cm-1": [963, 968], "kinetic_energy_percent": {"H": 71, "C": 29}}, {"branches": 2, "range_cm-1": [1040, 1042], "kinetic_energy_percent": {"C": 70, "H": 29}}, {"branches": 2, "range_cm-1": [1072, 1076], "kinetic_energy_percent": {"H": 67, "C": 21, "N": 12}}, {"branches": 2, "range_cm-1": [1100, 1101], "kinetic_energy_percent": {"H": 79, "N": 16}}, {"branches": 6, "range_cm-1": [1137, 1146], "kinetic_energy_percent": {"H": 76, "C": 12, "N": 12}}, {"branches": 2, "range_cm-1": [1193, 1196], "kinetic_energy_percent": {"H": 86, "C": 13}}, {"branches": 2, "range_cm-1": [1213, 1215], "kinetic_energy_percent": {"C": 55, "H": 35}}, {"branches": 2, "range_cm-1": [1229, 1234], "kinetic_energy_percent": {"C": 80, "N": 13}}, {"branches": 2, "range_cm-1": [1351, 1352], "kinetic_energy_percent": {"H": 77, "C": 21}}, {"branches": 2, "range_cm-1": [1385, 1386], "kinetic_energy_percent": {"C": 92}}, {"branches": 2, "range_cm-1": [1472, 1474], "kinetic_energy_percent": {"C": 66, "H": 29}}, {"branches": 4, "range_cm-1": [1507, 1523], "kinetic_energy_percent": {"H": 82, "N": 14}}, {"branches": 2, "range_cm-1": [1543, 1547], "kinetic_energy_percent": {"C": 56, "H": 44}}, {"branches": 4, "range_cm-1": [1582, 1595], "kinetic_energy_percent": {"H": 97}}, {"branches": 2, "range_cm-1": [1605, 1615], "kinetic_energy_percent": {"H": 69, "C": 27}}, {"branches": 4, "range_cm-1": [1627, 1644], "kinetic_energy_percent": {"H": 52, "C": 47}}, {"branches": 2, "range_cm-1": [1670, 1673], "kinetic_energy_percent": {"C": 65, "H": 35}}, {"branches": 4, "range_cm-1": [3045, 3075], "kinetic_energy_percent": {"H": 93}}, {"branches": 4, "range_cm-1": [3085, 3106], "kinetic_energy_percent": {"H": 95}}, {"branches": 8, "range_cm-1": [3154, 3191], "kinetic_energy_percent": {"H": 92}}, {"branches": 4, "range_cm-1": [3203, 3203], "kinetic_energy_percent": {"H": 91}}], "zero_point_energy_meV_per_atom": 196.5, "vibrational_free_energy_meV_per_atom": {"50 K": 196, "100 K": 194, "200 K": 186, "298 K": 173, "600 K": 112, "1000 K": -8}, "vibrational_entropy_J_per_K_mol_atoms": {"50 K": 2.0, "100 K": 5.3, "200 K": 10.5, "298 K": 14.6, "600 K": 24.1, "1000 K": 33.3}, "isochoric_heat_capacity_J_per_K_mol_atoms": {"50 K": 3.3, "100 K": 6.1, "200 K": 9.2, "298 K": 11.2, "600 K": 16.1, "1000 K": 19.7}, "isochoric_specific_heat_at_298_K_J_per_g_K": 0.709, "mean_on_site_force_constant_N_per_m": {"N": 935, "H": 235, "Cd": 96, "C": 799, "Cl": 54}, "rms_displacement_along_one_axis_at_298_K_Å": {"N": 0.17, "H": 0.229, "Cd": 0.137, "C": 0.161, "Cl": 0.166}, "rms_displacement_along_one_axis_at_0_K_Å": {"N": 0.073, "H": 0.142, "Cd": 0.046, "C": 0.069, "Cl": 0.066}, "rms_displacement_by_axis_at_298_K_Å": {"N": {"a": 0.139, "b": 0.185, "c": 0.182}, "H": {"a": 0.191, "b": 0.247, "c": 0.244}, "Cd": {"a": 0.138, "b": 0.137, "c": 0.135}, "C": {"a": 0.143, "b": 0.171, "c": 0.167}, "Cl": {"a": 0.158, "b": 0.171, "c": 0.168}}}, "ground_state": {"method": "r²SCAN+rVV10", "program": "dft", "energy_above_hull_meV_per_atom": 124, "magnetic_order": "none"}, "notes_on_the_results": {"notes": ["The optical frequencies at Γ are without the shift of the longitudinal modes, which takes none above the highest.", "The zone's boundary is listed only where a wave doubles the cell. The softest mode there has 46% of its kinetic energy on Cd and 41% on Cl, and moves the atoms mostly along c. Cd moves furthest."]}, "run_times": {"this_property": ["r²SCAN+rVV10 single point, 326 runs: from 9 s (46 atoms, 32 k-points) to 3.7 min (92 atoms, 16 k-points) on 16 vCPUs, summing to 3.1 h.", "r²SCAN DFPT permittivity and Born charges with their ground state (46 atoms, 24 k-points, further k-points of its own for the field's response): 47 s on 16 vCPUs (Intel Xeon).", "phonopy, phonon spectrum and thermal properties from given force constants (46 atoms): 14 s on 4 vCPUs (AMD EPYC).", "phonopy, phonon density of states from given force constants (46 atoms): 5 s on 4 vCPUs (AMD EPYC).", "phonopy, phonon dispersion from given force constants (46 atoms): 2 s on 4 vCPUs (AMD EPYC).", "Together these used 50 vCPU-hours."]}}